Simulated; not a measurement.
{"formula": "Cs5BaTaP4", "space_group": "Cc", "property": "relaxed structure and formation energy", "method": {"name": "r²SCAN+rVV10", "program": "dft"}, "notes": ["A learned potential took the relaxation's first steps, and DFT finished it. No distortion of lower symmetry was looked for, except any that an order of spins or orbitals brings, so the crystal may be unstable against one.", "The values with spin–orbit coupling rest on a further run, with no atom moved. All the others leave it out.", "The hull is built from a list of measured and predicted phases of these elements, in the same method. Most of those were relaxed by a learned potential and then loosely by DFT, which in a few left the potential's cell as it was.", "In our tests the cohesive energies of 22 transition metals missed by 0.4 eV per atom on average, and a compound carries its elements' errors in proportion.", "A label such as Cs1 counts that element's sites, in the structure's order.", "Our list of phases has no other structure of this formula, so none was compared."], "caution": "Some of these results are doubtful; see the notes after them.", "values": {"formation_energy_eV_per_atom": -0.76, "energy_above_hull_meV_per_atom": 0, "cohesive_energy_eV_per_atom": 3.36, "band_gap_eV": 1.01, "gap_is_direct": true, "least_direct_gap_eV": 1.01, "density_g_per_cm3": 4.44, "volume_Å3_per_atom": 37.61, "magnetic_order": "none", "formation_energy_with_spin_orbit_eV_per_atom": -0.761, "band_gap_with_spin_orbit_eV": 1.0, "least_direct_gap_with_spin_orbit_eV": 1.0, "dimensions_of_bonding": 3, "is_polar": true, "nearest_neighbours_Å": {"Ta–P": 2.4, "Ba–P": 3.24, "Cs–P": 3.41}, "neighbours": {"Cs1": "6 P at 3.48 to 4.18 Å, 4 Cs at 3.81 to 4.14 Å and 1 Ta at 3.90 Å", "Cs2": "4 P at 3.49 to 3.62 Å [CsP₄, with angles of 67 to 145°]", "Cs3 and Cs4": "4 P at 3.41 to 3.71 Å [CsP₄, with angles of 67 to 146°]", "Cs5": "6 P at 3.52 to 3.81 Å and 1 Ta at 3.83 Å", "Ba": "5 P at 3.24 to 3.47 Å [distorted BaP₅ square pyramid]", "Ta": "4 P (2 at 2.40 and 2 at 2.41 Å) [TaP₄ tetrahedron]", "P1": "1 Ta at 2.41 Å, 2 Ba at 3.37 and 3.47 Å and 5 Cs at 3.51 to 3.81 Å", "P2": "1 Ta at 2.40 Å, 1 Ba at 3.45 Å and 7 Cs (6 at 3.52 to 3.71 and 1 at 4.18 Å)", "P3 and P4": "1 Ta at 2.40 to 2.41 Å, 1 Ba at 3.24 to 3.31 Å and 6 Cs at 3.41 to 3.76 Å"}, "shortest_distances_of_other_pairs_Å": {"Ba–Ta": 3.73}, "lowest_mixture_of_other_formulas": [{"formula": "Cs7TaP4", "space_group": "Pmn2_1", "share_of_atoms": 0.755, "formation_energy_eV_per_atom": -0.595, "structure_is_by_analogy": true}, {"formula": "Ba5P4", "space_group": "Cmce", "share_of_atoms": 0.164, "formation_energy_eV_per_atom": -1.291, "structure_is_from": "the Materials Project"}, {"formula": "TaP", "space_group": "I4_1md", "share_of_atoms": 0.056, "formation_energy_eV_per_atom": -1.046, "structure_is_from": "the Materials Project"}, {"formula": "Cs5P4", "space_group": "C2/m", "share_of_atoms": 0.025, "formation_energy_eV_per_atom": -0.573, "structure_is_from": "Alexandria"}], "energy_above_that_mixture_meV_per_atom": -27}, "structure": {"cell": {"a": 10.712, "b": 18.847, "c": 8.224, "beta": 94.66}, "sites": [["Cs", "4a", 0, 0.0309, 0], ["Cs", "4a", 0.0081, 0.3643, 0.3086], ["Cs", "4a", 0.2283, 0.429, 0.758], ["Cs", "4a", 0.2961, 0.0676, 0.3458], ["Cs", "4a", 0.3021, 0.2685, 0.4954], ["Ba", "4a", 0.201, 0.2341, 1.0056], ["Ta", "4a", 0.0045, 0.1714, 0.5978], ["P", "4a", -0.0023, 0.2913, 0.6995], ["P", "4a", 0.0221, 0.1739, 0.3083], ["P", "4a", 0.1854, 0.1128, 0.7262], ["P", "4a", 0.3126, 0.3867, 0.1546]], "relaxed_in": "r²SCAN+rVV10", "before_relaxation": {"source": "a calculated one from the Open Quantum Materials Database", "space_group": "Cc", "cell": {"a": 10.799, "b": 19.097, "c": 8.356, "beta": 94.22}, "sites": [["Cs", "4a", 0, 0.0329, 0], ["Cs", "4a", 0.0096, 0.3628, 0.3126], ["Cs", "4a", 0.2247, 0.4301, 0.7714], ["Cs", "4a", 0.2913, 0.0705, 0.3388], ["Cs", "4a", 0.3054, 0.2684, 0.4935], ["Ba", "4a", 0.2064, 0.2357, 0.9965], ["Ta", "4a", 0.0063, 0.1713, 0.5978], ["P", "4a", 0.0013, 0.2906, 0.6991], ["P", "4a", 0.0194, 0.1752, 0.3098], ["P", "4a", 0.187, 0.1129, 0.7228], ["P", "4a", 0.3146, 0.3863, 0.1571]]}}, "notes_on_the_results": {"notes": ["Through its 5 P, Ba shares edges with 2 Ta, and corners with 2 Ba (Ba–P–Ba 144°) and 1 Ta. Through its 4 P, Ta shares edges with 2 Ba, and a corner with 1 Ba. That count leaves out Cs.", "The formation energy is relative to bcc Cs, bcc Ba, bcc Ta and black P (measured enthalpies usually start from red P or else from white P, which lies higher).", "No moments survive from a start with parallel spins.", "The band gap is direct, at Γ.", "At its size, the gap in r²SCAN+rVV10 is typically 20 to 40% too narrow, by our tests, and can be under half the real one."], "on_the_method": {"known_error": "On compounds with a large volume per atom in our tests, it missed measured formation enthalpies by 0.06 eV per atom and volumes by 1.7% on average. Its competing phases and elements may have used any of our builds. Put on one zero, their energies agreed within 0.13 meV per atom in nine of ten, but about one magnetic run in fifty ended in another state."}}, "run_times": {"relaxation_and_ground_state": ["The learned potential PET-MAD, first guess at the structure, which DFT may not use (22 atoms): 19 s on 4 vCPUs (AMD EPYC).", "r²SCAN+rVV10 single point (22 atoms, 12 k-points, spin-polarised): 17 s on 16 vCPUs (Intel Xeon).", "r²SCAN+rVV10 single point (22 atoms, 12 k-points): 33 s on 4 vCPUs (Intel Xeon).", "r²SCAN+rVV10 relaxation, 2 runs (22 atoms): 13 s (48 k-points, 2 steps) and 16 s (24 k-points, 6 steps) on 16 vCPUs (AMD EPYC).", "r²SCAN+rVV10 single point with band energies, 3 runs (22 atoms, 12 k-points): from 8 s (bands at 10 k-points) to 60 s (bands at 44 k-points) on 16 vCPUs, summing to 83 s.", "r²SCAN+rVV10+SOC single point with band energies (22 atoms, 12 k-points, bands at 11 k-points): 91 s on 16 vCPUs (Intel Xeon).", "Together these used 62 vCPU-minutes."]}}